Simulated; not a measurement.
{"formula": "Na6Si2Se7", "space_group": "C2/c", "property": "effective masses", "method": {"name": "r²SCAN+rVV10 without spin–orbit coupling or phonons, as the bare bands' conductivity masses, averaged over each edge's carriers at 300 K", "program": "The DFT code and BoltzTraP2 26.3.1", "known_error": "We have no test on bands as narrow as its holes', whose masses depend strongly on the functional, and whose real carriers often hop as small polarons, while in our tests the electrons' masses of 12 semiconductors were 8% off HSE06's."}, "notes": ["A carrier's mass is the harmonic mean over directions.", "The distance to the next band is the least at one k-point, among the states within 0.1 eV of the edge.", "Coordinates of k are in the reciprocal axes of the conventional cell.", "The remaining notes are on the crystal's structure and ground state.", "The gap in r²SCAN+rVV10 is typically 20 to 30% too narrow, by our tests."], "caution": "Some of these results are doubtful; see the notes after them.", "values": {"electron_mass_mₑ": 0.31, "electron_masses_by_direction_mₑ": {"at 5° from the normal to the ab plane": 0.32, "across that direction": 0.3}, "electron_density_of_states_mass_mₑ": 0.3, "effective_density_of_conduction_states_at_300_K_per_cm3": 4e+18, "conduction_bottom_at": "Γ", "distance_to_the_next_conduction_band_eV": 0.38, "hole_mass_mₑ": 4.6, "hole_masses_by_direction_mₑ": {"at 19° from [10−1]": 2.5, "at 10° from [101]": 7.7, "along b": 8.2}, "hole_density_of_states_mass_mₑ": 6.5, "effective_density_of_valence_states_at_300_K_per_cm3": 4.1e+20, "valence_top_at": "zone-boundary point k = (0, 1, 0)", "distance_to_the_next_valence_band_eV": 0.0}, "structure": {"cell": {"a": 9.308, "b": 10.751, "c": 15.602, "beta": 104.85}, "sites": [["Na", "4a", 0, 0, 0], ["Na", "4e", 0, 0.0817, 0.25], ["Na", "8f", 0.1218, 0.3548, 0.5755], ["Na", "8f", 0.2271, 0.22, 0.86], ["Si", "8f", 0.1565, 0.42, 0.3613], ["Se", "4e", 0, 0.5375, 0.25], ["Se", "8f", 0.0519, 0.2444, 0.3953], ["Se", "8f", 0.1313, 0.1234, 0.6785], ["Se", "8f", 0.1945, 0.4348, 0.9709]], "relaxed_in": "r²SCAN+rVV10", "starting_structure": "a measured one from the Crystallography Open Database"}, "ground_state": {"method": "r²SCAN+rVV10", "program": "dft", "energy_above_hull_meV_per_atom": 1, "magnetic_order": "none"}, "notes_on_the_results": {"notes": ["HSE06 puts the valence top near k = (0, 0.67, 0), so the holes' masses may differ from these."]}, "run_times": {"this_property": ["r²SCAN+rVV10 single point with band energies, 7 runs (30 atoms, 18 k-points): from 10 s (bands at 1 k-point) to 99 s (bands at 320 k-points) on 16 vCPUs (AMD EPYC), summing to 6.9 min.", "BoltzTraP2, band interpolation and Boltzmann transport (30 atoms, 10 bands, 537 irreducible k-points): 11 s on 4 vCPUs (AMD EPYC).", "Together these used 1.9 vCPU-hours."]}}